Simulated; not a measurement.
{"series": "Ions by the loss of H from MH3(tBu), in the gas", "what_changes": "the central atom, M", "about": "These values are gathered from the members' own records, and the series may have further members that aren't given here. A pair of members is compared in the methods that have both. The methods disagree on it if two put it in opposite orders, each by more than any stated margin, and it's otherwise too close to tell if one is within that margin. Signs are counted likewise. A percentage is null where the mean size is within the margin. Agreement between methods doesn't show that they're right.", "quantities": [{"quantity": "the threshold at 0 K of dissociative attachment, with the electron on what is lost, in eV", "methods_and_checks": ["A threshold is the least energy that an electron has to bring for the parts at rest, with no barrier or resonance calculated, and a negative one means that the step gives out energy. Single points in PySCF, in a triple-zeta basis with diffuse functions (quadruple zeta for CCSD(T)), on ωB97X-D3(BJ) structures, with a shared spin–orbit shift and, unless the value is vertical, zero-point energy. A member may never have been made. Each ion has the lowest form that any start reached. Other isomers weren't searched for, and may lie lower. Thresholds of attachment aren't checked against measurements."], "members": [{"member": "e⁻ + SiH3(tBu) → SiH2(tBu) + H⁻", "ωB97M-V": 3.2, "PBE0-D3(BJ)": 3.14, "r²SCAN-D4": 3.06, "B2GP-PLYP-D3(BJ)": 3.34, "CCSD(T)": 3.21}, {"member": "e⁻ + GeH3(tBu) → GeH2(tBu) + H⁻", "ωB97M-V": 2.8, "PBE0-D3(BJ)": 2.87, "r²SCAN-D4": 2.79, "B2GP-PLYP-D3(BJ)": 3.01, "CCSD(T)": 2.9}, {"member": "e⁻ + SnH3(tBu) → SnH2(tBu) + H⁻", "ωB97M-V": 2.44, "PBE0-D3(BJ)": 2.49, "r²SCAN-D4": 2.39, "B2GP-PLYP-D3(BJ)": 2.61, "CCSD(T)": 2.49}], "agreement": {"margin": 0.05, "all methods": {"on_each_member's_sign": {"agree": 3, "disagree": 0}, "on_each_pair's_order": {"agree": 3, "disagree": 0}}, "PBE0-D3(BJ) against ωB97M-V": {"on_each_member's_sign": {"agree": 3, "disagree": 0}, "on_each_pair's_order": {"agree": 3, "disagree": 0}, "mean_difference": 0.02, "mean_absolute_difference_as_percent_of_the_mean_size": 2.1, "mean_absolute_difference_in_changes_between_members_as_percent_of_their_mean_size": 17.1}, "r²SCAN-D4 against ωB97M-V": {"on_each_member's_sign": {"agree": 3, "disagree": 0}, "on_each_pair's_order": {"agree": 3, "disagree": 0}, "mean_difference": -0.0667, "mean_absolute_difference_as_percent_of_the_mean_size": 2.4, "mean_absolute_difference_in_changes_between_members_as_percent_of_their_mean_size": 17.1}, "B2GP-PLYP-D3(BJ) against ωB97M-V": {"on_each_member's_sign": {"agree": 3, "disagree": 0}, "on_each_pair's_order": {"agree": 3, "disagree": 0}, "mean_difference": 0.173, "mean_absolute_difference_as_percent_of_the_mean_size": 6.2, "mean_absolute_difference_in_changes_between_members_as_percent_of_their_mean_size": 9.2}, "CCSD(T) against ωB97M-V": {"on_each_member's_sign": {"agree": 3, "disagree": 0}, "on_each_pair's_order": {"agree": 3, "disagree": 0}, "mean_difference": 0.0533, "mean_absolute_difference_as_percent_of_the_mean_size": 1.9, "mean_absolute_difference_in_changes_between_members_as_percent_of_their_mean_size": 11.8}}}, {"quantity": "the threshold at 0 K of dissociative ionisation, in eV", "methods_and_checks": ["A threshold is the least energy that an electron has to bring for the parts at rest, with no barrier or resonance calculated, and a negative one means that the step gives out energy. Single points in PySCF, in a triple-zeta basis with diffuse functions (quadruple zeta for CCSD(T)), on ωB97X-D3(BJ) structures, with a shared spin–orbit shift and, unless the value is vertical, zero-point energy. A member may never have been made. Each ion has the lowest form that any start reached. Other isomers weren't searched for, and may lie lower. The check that follows covers only the members that are marked as within it. On 16 measured thresholds of dissociative ionisation (of halomethanes, three hydrides and three carbonyls), ωB97M-V is off by a mean of 0.25 eV (2.1%), which passes the limit of 3% that was set beforehand, as do its trends."], "members": [{"member": "e⁻ + SiH3(tBu) → SiH2(tBu)⁺ + H + 2 e⁻", "ωB97M-V": 10.7, "PBE0-D3(BJ)": 10.6, "r²SCAN-D4": 10.69, "B2GP-PLYP-D3(BJ)": 10.7, "CCSD(T)": 10.84}, {"member": "e⁻ + GeH3(tBu) → GeH2(tBu)⁺ + H + 2 e⁻", "ωB97M-V": 10.5, "PBE0-D3(BJ)": 10.4, "r²SCAN-D4": 10.51, "B2GP-PLYP-D3(BJ)": 10.49, "CCSD(T)": 10.65}, {"member": "e⁻ + SnH3(tBu) → SnH2(tBu)⁺ + H + 2 e⁻", "ωB97M-V": 10.03, "PBE0-D3(BJ)": 9.9, "r²SCAN-D4": 10.0, "B2GP-PLYP-D3(BJ)": 9.92, "CCSD(T)": 10.09}], "agreement": {"margin": 0.05, "all methods": {"on_each_member's_sign": {"agree": 3, "disagree": 0}, "on_each_pair's_order": {"agree": 3, "disagree": 0}}, "PBE0-D3(BJ) against ωB97M-V": {"on_each_member's_sign": {"agree": 3, "disagree": 0}, "on_each_pair's_order": {"agree": 3, "disagree": 0}, "mean_difference": -0.11, "mean_absolute_difference_as_percent_of_the_mean_size": 1.1, "mean_absolute_difference_in_changes_between_members_as_percent_of_their_mean_size": 4.5}, "r²SCAN-D4 against ωB97M-V": {"on_each_member's_sign": {"agree": 3, "disagree": 0}, "on_each_pair's_order": {"agree": 3, "disagree": 0}, "mean_difference": -0.01, "mean_absolute_difference_as_percent_of_the_mean_size": 0.2, "mean_absolute_difference_in_changes_between_members_as_percent_of_their_mean_size": 6.0}, "B2GP-PLYP-D3(BJ) against ωB97M-V": {"on_each_member's_sign": {"agree": 3, "disagree": 0}, "on_each_pair's_order": {"agree": 3, "disagree": 0}, "mean_difference": -0.04, "mean_absolute_difference_as_percent_of_the_mean_size": 0.4, "mean_absolute_difference_in_changes_between_members_as_percent_of_their_mean_size": 16.4}, "CCSD(T) against ωB97M-V": {"on_each_member's_sign": {"agree": 3, "disagree": 0}, "on_each_pair's_order": {"agree": 3, "disagree": 0}, "mean_difference": 0.117, "mean_absolute_difference_as_percent_of_the_mean_size": 1.1, "mean_absolute_difference_in_changes_between_members_as_percent_of_their_mean_size": 13.4}}}, {"quantity": "the threshold at 0 K of dissociative attachment, with the electron on what remains, in eV", "methods_and_checks": ["A threshold is the least energy that an electron has to bring for the parts at rest, with no barrier or resonance calculated, and a negative one means that the step gives out energy. Single points in PySCF, in a triple-zeta basis with diffuse functions (quadruple zeta for CCSD(T)), on ωB97X-D3(BJ) structures, with a shared spin–orbit shift and, unless the value is vertical, zero-point energy. A member may never have been made. Each ion has the lowest form that any start reached. Other isomers weren't searched for, and may lie lower. Thresholds of attachment aren't checked against measurements."], "members": [{"member": "e⁻ + SiH3(tBu) → SiH2(tBu)⁻ + H", "ωB97M-V": 2.57, "PBE0-D3(BJ)": 2.52, "r²SCAN-D4": 2.54, "B2GP-PLYP-D3(BJ)": 2.64, "CCSD(T)": 2.58}, {"member": "e⁻ + GeH3(tBu) → GeH2(tBu)⁻ + H", "ωB97M-V": 1.98, "PBE0-D3(BJ)": 1.96, "r²SCAN-D4": 1.94, "B2GP-PLYP-D3(BJ)": 2.02, "CCSD(T)": 2.02}, {"member": "e⁻ + SnH3(tBu) → SnH2(tBu)⁻ + H", "ωB97M-V": 1.36, "PBE0-D3(BJ)": 1.31, "r²SCAN-D4": 1.27, "B2GP-PLYP-D3(BJ)": 1.31, "CCSD(T)": 1.32}], "agreement": {"margin": 0.05, "all methods": {"on_each_member's_sign": {"agree": 3, "disagree": 0}, "on_each_pair's_order": {"agree": 3, "disagree": 0}}, "PBE0-D3(BJ) against ωB97M-V": {"on_each_member's_sign": {"agree": 3, "disagree": 0}, "on_each_pair's_order": {"agree": 3, "disagree": 0}, "mean_difference": -0.04, "mean_absolute_difference_as_percent_of_the_mean_size": 2.0, "mean_absolute_difference_in_changes_between_members_as_percent_of_their_mean_size": 2.5}, "r²SCAN-D4 against ωB97M-V": {"on_each_member's_sign": {"agree": 3, "disagree": 0}, "on_each_pair's_order": {"agree": 3, "disagree": 0}, "mean_difference": -0.0533, "mean_absolute_difference_as_percent_of_the_mean_size": 2.7, "mean_absolute_difference_in_changes_between_members_as_percent_of_their_mean_size": 5.0}, "B2GP-PLYP-D3(BJ) against ωB97M-V": {"on_each_member's_sign": {"agree": 3, "disagree": 0}, "on_each_pair's_order": {"agree": 3, "disagree": 0}, "mean_difference": 0.02, "mean_absolute_difference_as_percent_of_the_mean_size": 2.7, "mean_absolute_difference_in_changes_between_members_as_percent_of_their_mean_size": 9.9}, "CCSD(T) against ωB97M-V": {"on_each_member's_sign": {"agree": 3, "disagree": 0}, "on_each_pair's_order": {"agree": 3, "disagree": 0}, "mean_difference": 0.00333, "mean_absolute_difference_as_percent_of_the_mean_size": 1.5, "mean_absolute_difference_in_changes_between_members_as_percent_of_their_mean_size": 6.6}}}]}